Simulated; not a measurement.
{"formula": "BaHfSi3O9", "space_group": "P-6c2", "property": "point defect", "of": {"defect": "Al on Si's site"}, "method": {"name": "HSE06 supercell at one k-point, with the atoms held where r²SCAN left them after a search in PBEsol, and corrected for its size", "program": "VASP 6.6.1, with our DFT code for the band gap and the permittivities, and pydefect 0.10.1 for the correction", "known_error": "Only two deep acceptors' levels were checked, which were 0.06 and 0.13 eV deeper than measured; it binds localised holes less deeply than our study in r²SCAN, by up to 2 eV in the widest gaps."}, "notes": ["Charges from +1 to −1 were calculated, in a supercell of 84 atoms whose images lie 10.0 Å apart. There, at one mean-value k-point, away from Γ, VASP relaxed nine defect structures with PBEsol, and then, with r²SCAN, the best at each charge that the defect held. A relaxation stops, often at its first step in the second functional, once it is predicted to gain under 4 meV more in the first or 8 meV in the second, and that gain is counted. One that runs out of steps may have up to 50 meV left. The size correction (after Kumagai and Oba) uses a static permittivity of 8.5 to 8.9 by axis.", "Only the nearest neighbours are listed, so longer bonds may be left out.", "The remaining notes are on the crystal's structure and ground state.", "The gap in r²SCAN is typically 20 to 30% too narrow, by our tests."], "caution": "Some of these results are doubtful; see the notes after them.", "structure": {"cell": {"a": 6.772, "c": 10.021}, "sites": [["Ba", "2a", 0, 0, 0], ["Hf", "2c", "1/3", "2/3", 0], ["Si", "6k", 0.4443, 0.0529, 0.25], ["O", "6k", 0.4202, 0.2827, 0.25], ["O", "12l", 0.0869, 0.4081, 0.1165]], "relaxed_in": "r²SCAN", "starting_structure": "a calculated one from the Materials Project"}, "values": {"host_band_gap_eV": 6.48, "stable_charges": [0, -1], "further_charges_may_be_stable": true, "transition_levels": [{"charges": "0/-1", "above_valence_band_eV": 0.99, "below_conduction_band_eV": 5.49}]}, "ground_state": {"method": "r²SCAN", "program": "our DFT code", "energy_above_hull_meV_per_atom": 0, "magnetic_order": "none"}, "notes_on_the_results": {"notes": ["VASP then ran HSE06 on two of the defect's structures and on the perfect cell, with the atoms held. Those are the states that were stable in r²SCAN or might become so, and the hybrid hasn't tested any other charge. The valence-band top is the perfect cell's highest level, moved by r²SCAN's step from its k-point to the true top, and the gap of 6.5 eV is HSE06's by our DFT code. These values leave out spin–orbit coupling, which hardly changes the ground state's gap.", "As the Fermi level rises through the gap, the defect's charge goes from 0 to −1. (0/−1) lies 0.99 eV above the valence-band top and 5.49 eV below the conduction-band bottom. No positive state was found to be stable in the gap (but no starting structure put a second hole into the first one's distortion).", "Counting from the valence-band top, the study from r²SCAN's energies, in the same gap, has (0/−1) at 1.75 eV. That study's energy at a charge of 0 isn't plain r²SCAN's, whose self-interaction tends to spread a carrier. The trapped hole's energy is taken from its orbital, as calculated in the same structure without that carrier.", "At a charge of −1, it has 4 O at 1.72 to 1.75 Å, where Si had 4 O at 1.61 to 1.64 Å. At a charge of 0, with one unpaired electron and 77% of the atoms' spin on one O, it has 4 O at 1.70 to 1.78 Å, where Si had 4 O at 1.61 to 1.64 Å.", "With self-interaction taken out, the study in r²SCAN traps a hole 1.75 eV from the valence-band top, at a charge of 0. Methods can differ by half an eV or more on such a carrier, even on one structure.", "HSE06 often makes so wide a gap too narrow, by a few tenths of an eV or, in the widest, by over 2 eV, so levels may lie further from one edge or both than is given, and one just inside the true gap may be missed."]}, "run_times": {"this_property": ["Our DFT code, r²SCAN single point (28 atoms, 48 k-points): 12 s on 4 vCPUs (AMD EPYC 9R45).", "Our DFT code, HSE06 single point with band energies (28 atoms, 18 k-points, bands at 1 k-point): 69 s on 16 vCPUs (AMD EPYC).", "Our DFT code, r²SCAN single point with band energies (28 atoms, 75 k-points, bands at 4 k-points): 25 s on 4 vCPUs (AMD EPYC).", "Our DFT code, r²SCAN DFPT Γ-point phonons, permittivity and Born charges with their ground state (28 atoms, 48 k-points, further k-points of its own for the field's response): 93 s on 16 vCPUs (AMD EPYC).", "pydefect, finite-size charge corrections, 15 runs: 2 to 3 s each on 4 vCPUs (AMD EPYC), summing to 37 s.", "Its runs, timed or not, include those on the perfect crystal, and the semilocal search for the defect's structures."]}}